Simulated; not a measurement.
{"formula": "Ba2AgZn4Ge3", "space_group": "P-4m2", "property": "optical response and colour of a metal", "method": {"name": "r²SCAN", "program": "dft", "known_error": "In our tests on 21 metals, its reflectance near 633 nm missed the measured one by 4 percentage points in the median, but by 19 to 28 in copper, TiN and AuAl₂, and in an earlier test by 38 in VN."}, "notes": ["The spectrum is that of independent particles, without local fields or spin–orbit coupling. The free electrons' damping isn't calculated, but taken as 0.1 eV. The transitions between bands are smeared by 0.1 eV, and their lifetimes, which would smooth peaks and dips, are left out.", "A reflectance is a flat surface's at normal incidence, and the colour is that of its mirror reflection in daylight. They and ε are means over polarisations. The film is free-standing and has that mean ε, and the sunlight is AM1.5G. The sphere is far smaller than the wavelength, and a value for a range is a mean over photon energy. The dip is the lowest clear local minimum from 390 to 750 nm, and its place is only rough.", "The lowest plasmon is taken as the first energy at which ε₁ rises through zero with an ε₂ under 2, or under 5 if that zero is sharp. The strongest peak of energy loss can lie far higher. Over 8 eV ε₁ often grazes zero, so the plasmon can be many eV wide, and another zero could have counted. Its energy hasn't been tested against measurement."], "values": {"unscreened_plasma_energy_of_free_electrons_eV": 3.24, "least_unscreened_plasma_energy_over_polarisations_eV": 2.6, "polarisation_of_plasmon_and_onset": "across c", "lowest_plasmon_eV": 11.68, "interband_onset_eV": null, "reflectance_percent": {"450 nm": 53, "550 nm": 55, "633 nm": 53, "650 nm": 52}, "permittivity_at_633_nm": {"ε1": 6.2, "ε2": 23}, "dip_in_reflectance": {"wavelength_nm": 740, "reflectance_percent": 48}, "interband_ε2": {"0.5 eV": 39, "0.75 eV": 22, "1 eV": 26, "1.25 eV": 21, "1.5 eV": 19, "2 eV": 23, "3 eV": 16, "5 eV": 6.2}, "colour_CIELAB": {"L*": 79, "a*": -2, "b*": 1, "C*": 2}, "sunlight_absorbed_by_an_opaque_piece_percent": 46, "daylight_through_a_10_nm_film_percent": 19, "width_of_hyperbolic_range_eV": 0.02, "absorption_of_a_small_sphere_in_water_um2_per_um3": {"400 to 700 nm": 13, "700 to 1350 nm": 5.7}, "mean_interband_ε2_from_800_to_2500_nm": 23}, "structure": {"cell": {"a": 4.541, "c": 10.572}, "sites": [["Ba", "2g", 0, 0.5, 0.2554], ["Ag", "1a", 0, 0, 0], ["Zn", "1c", 0.5, 0.5, 0.5], ["Zn", "1d", 0, 0, 0.5], ["Zn", "2g", 0, 0.5, 0.8734], ["Ge", "1b", 0.5, 0.5, 0], ["Ge", "2g", 0, 0.5, 0.6296]], "relaxed_in": "r²SCAN", "starting_structure": "a calculated one from the Alexandria database"}, "ground_state": {"method": "r²SCAN", "program": "dft", "energy_above_hull_meV_per_atom": 28, "magnetic_order": "none"}, "notes_on_the_results": {"notes": ["The free electrons' plasma energy is 3.24 eV (3.5 across c and 2.6 along c). The plasmon is given for light polarised across c, where the crystal conducts best. That polarisation's ε₁ first rises through zero at 0.94 eV, but with an ε₂ of 20 that is too damped to count as a plasmon. The lowest zero that is sharp, or has little loss, is the plasmon at 11.68 eV.", "Up to 8 eV, the mean ε₂ of the transitions between bands has a local peak of 24 at 2.2 eV. For light polarised across c, the ε₂ of the transitions between bands is already over 1 at 0.3 eV, the lowest energy that is looked at, so no onset is given. A clear window, in which it stays under 1 just above the plasmon, is looked for only where the plasmon lies under 5 eV.", "At 633 nm, depending on the polarisation, it reflects 52% across c and 55% along c, a contrast of 3 points.", "The absorption of a small sphere of it in water has no strong, clear peak between 0.5 and 5 eV, but rises to 87 μm² per μm³ by 5 eV. The sphere's plasmon needs ε₁ near −3.5 and a small ε₂.", "From 0.53 eV to 0.93 eV, ε₁ is negative for one polarisation and positive for another, and that is the widest of several such stretches. But to count as hyperbolic it has to be larger in size than ε₂ in both, and no such range is 0.05 eV wide. Within that stretch it comes nearest at 0.64 eV, where ε is −33 + 32i across c and 18 + 17i along c."]}, "run_times": {"this_property": ["r²SCAN single point with independent-particle optics (10 atoms, 256 k-points, 128-point k-mesh for the optics, 138 bands, k·p interpolation between the k-points): 2.0 min on 4 vCPUs (AMD EPYC)."]}}